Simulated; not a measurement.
{"formula": "CaRh2Zn9", "space_group": "I4_1/amd", "property": "plasma frequency and Fermi velocity", "method": {"name": "r²SCAN", "program": "The DFT code and BoltzTraP2 26.3.1", "known_error": "In our tests on 28 metals, its plasma frequencies missed the measured ones by 13% in the median and were mostly too high, most of all in the magnets Fe and FeSn, at 1.7 and 2.6 times the measured."}, "notes": ["BoltzTraP2 interpolated the bands from 2905 irreducible k-points. The sums over the Fermi surface are at 300 K, without spin–orbit coupling. The plasma frequency is Drude's, unscreened. All electrons are taken to have one mean free path λ, which isn't calculated. Correlations that make electrons heavier are left out."], "values": {"plasma_frequency_eV": 3.67, "rms_fermi_velocity_1e5_m_per_s": 4.37, "resistivity_times_mean_free_path_1e-16_ohm_m2": 17.8, "lowest_plasma_frequency_eV": 3.56, "highest_plasma_frequency_eV": 3.89, "resistivity_times_mean_free_path_along_best_axis_1e-16_ohm_m2": 16.6, "resistivity_times_mean_free_path_along_worst_axis_1e-16_ohm_m2": 18.4}, "structure": {"origin_choice": 2, "cell": {"a": 10.42, "c": 6.889}, "sites": [["Ca", "4a", 0, 0.75, 0.125], ["Rh", "8d", 0, 0, 0.5], ["Zn", "4b", 0, 0.25, 0.375], ["Zn", "32i", 0.1219, 0.0419, 0.1834]], "relaxed_in": "r²SCAN", "starting_structure": "a calculated one from the Alexandria database"}, "ground_state": {"method": "r²SCAN", "program": "dft", "energy_above_hull_meV_per_atom": 22, "magnetic_order": "none"}, "notes_on_the_results": {"notes": ["The plasma frequency is 3.56 eV in the ab plane and 3.89 along c, with a root mean square of 3.67. On their own k-mesh, these sums have 0.42 states per eV and atom at the Fermi level.", "The resistivity times λ is 18.4 × 10⁻¹⁶ Ω m² in the ab plane and 16.6 along c, with a harmonic mean of 17.8."]}, "run_times": {"this_property": ["r²SCAN single point with band energies, 13 runs (24 atoms, 160 k-points): from 13 s (bands at 36 k-points) to 3.6 min (bands at 1,060 k-points) on 16 vCPUs, summing to 19 min.", "BoltzTraP2, band interpolation and Boltzmann transport, 6 runs (24 atoms): from 3 s (9 bands, 195 irreducible k-points) to 62 s (10 bands, 2,905 irreducible k-points) on 4 vCPUs, summing to 92 s.", "Together these used 5.2 vCPU-hours."]}}